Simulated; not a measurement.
{"formula": "HfZrO4", "space_group": "Cmmm", "property": "a dopant's or impurity's charge states, levels and formation energy", "of": {"defect": "interstitial Ar"}, "series": ["Guests between the atoms in HfZrO4 (Cmmm)", "Ar between the atoms in different crystals"], "results": {"r²SCAN": {"method": {"name": "r²SCAN supercell at one k-point, searched from several starting structures in PBEsol, corrected for its size, and set against HSE06's band edges, with the energies of the states that are stable or nearly so from a larger supercell of 144 atoms", "program": "VASP 6.6.1 for the supercells and the alignment of the band edges, and our DFT code for the host's permittivities, gap in HSE06 and competing phases, with our own scripts for the search, the relaxations and the size correction", "known_error": "As it's run here, against 10 measured levels of interstitials (all in Si or Ge), this method was 0.08 eV off on average, or 7% of the gap (18% at worst), where guessing mid-gap is 27% off. Any that it didn't find in the gap (2) count as at its edge. That passed our mark. The tests of the method as it's run here weren't blind: the calculation, and our rules for which values count, were refined after results on those cases had been seen, though nothing was fitted to them. Formation energies were checked only for 8 interstitial 3d metals in Si, and were 0.43 eV (16%) from measured ones on average, and mostly too low.", "formation_energies": "They are VASP's, all lowered by 0.01 eV, which is our DFT code's difference from it on single points at a charge of 0, each with its own elements. That is because VASP's PAW files here are lighter. At a charge of +2 the shifted energy still lies about 0.10 eV above our DFT code's."}, "values": {"host_band_gap_in_HSE06_eV": 5.3, "stable_charges": [2, 0], "further_charges_may_be_stable": true, "transition_levels": [{"charges": "+2/0", "above_valence_band_eV": 1.66, "below_conduction_band_eV": 3.64}], "formation_energy_with_fermi_level_at_valence_band_top_eV": {"+2": 2.87, "+1": 5.04, "0": 6.18}, "formation_energy_with_fermi_level_in_mid_gap_eV": 6.18, "growth_for_these_energies": {"favours_the_defect": "most", "chemical_potentials_from_elements_at_0_K_eV": {"Ar": 0.0}, "in_equilibrium_with": ["elemental Ar"]}}, "bader_charges": {"method": "Bader's partition of r²SCAN's density in our DFT code, on VASP's structures and spins, in units of e. They are usually much smaller than formal charges.", "by_the_cell's_charge": {"+2": {"guest": -0.02, "nearest_neighbours": [{"element": "Hf", "count": 1, "mean_charge": 2.67, "in_the_perfect_crystal": 2.75}, {"element": "Zr", "count": 2, "mean_charge": 2.65, "in_the_perfect_crystal": 2.72}, {"element": "O", "count": 7, "mean_charge": -1.26, "in_the_perfect_crystal": -1.37}]}, "0": {"guest": -0.04, "nearest_neighbours": [{"element": "Hf", "count": 2, "mean_charge": 2.7, "in_the_perfect_crystal": 2.75}, {"element": "Zr", "count": 2, "mean_charge": 2.68, "in_the_perfect_crystal": 2.72}, {"element": "O", "count": 6, "mean_charge": -1.36, "in_the_perfect_crystal": -1.37}]}, "−2": {"guest": -0.13, "nearest_neighbours": [{"element": "Hf", "count": 2, "mean_charge": 2.69, "in_the_perfect_crystal": 2.75}, {"element": "Zr", "count": 2, "mean_charge": 2.39, "in_the_perfect_crystal": 2.72}, {"element": "O", "count": 6, "mean_charge": -1.38, "in_the_perfect_crystal": -1.37}]}}}, "second_code": {"method": "Our DFT code repeated the stable states in r²SCAN as single points on VASP's structures and spins, with its own PAW files and its own energies of the elements. It then searched each for a lower electronic state, with the spin free and the atoms held. The structures, the band edges, any change in a larger supercell and any hydrogen-like estimate are taken from the first calculation, so those aren't checked.", "levels_above_valence_band": {"(+2/0)": {"VASP_eV": 1.66, "dft_eV": 1.71, "difference_as_percent_of_the_gap": 1.0}}, "formation_energy_from_the_elements_in_mid_gap": {"VASP_eV": 6.19, "dft_eV": 6.18, "difference_as_percent": -0.1}, "search_by_charge": {"+2": "It found no state more than 0.05 eV lower.", "0": "It found no state more than 0.05 eV lower.", "−2": "It found no state more than 0.05 eV lower."}}}, "HSE06": {"method": {"name": "HSE06 supercell at one k-point, with the atoms relaxed from where r²SCAN left them after a search in PBEsol, and corrected for its size, with r²SCAN's changes of energy in a larger supercell of 144 atoms", "program": "Our DFT code, after the semilocal runs in VASP 6.6.1, with our own scripts for the search, the relaxations and the size correction", "known_error": "As it's run here, against 9 measured levels of interstitials (all in Si or Ge), this method was 0.13 eV off on average, or 12% of the gap (28% at worst), where guessing mid-gap is 26% off. Any that it didn't find in the gap (2) count as at its edge. That missed our pass mark, since it lacked over a fifth of the levels. It gave no value for 1 more. The tests of the method as it's run here weren't blind: the calculation, and our rules for which values count, were refined after results on those cases had been seen, though nothing was fitted to them."}, "values": {"host_band_gap_eV": 5.36, "stable_charges": null, "transition_levels": [{"charges": "+2/0", "above_valence_band_eV": 1.81, "below_conduction_band_eV": 3.55}, {"charges": "0/-2", "above_valence_band_eV": null, "below_conduction_band_eV": null}]}}, "DD-RSH-CAM": {"method": {"name": "DD-RSH-CAM supercell at one k-point, with the atoms relaxed from where r²SCAN left them after a search in PBEsol, and corrected for its size, with r²SCAN's changes of energy in a larger supercell of 144 atoms", "program": "Our DFT code, after the semilocal runs in VASP 6.6.1, with our own scripts for the search, the relaxations and the size correction", "known_error": "As it's run here, against 9 measured levels of interstitials (all in Si or Ge), this method was 0.23 eV off on average, or 20% of the gap (54% at worst), and mostly too high, where guessing mid-gap is 26% off. Any that it didn't find in the gap (2) count as at its edge. That missed our pass mark, since it lacked over a fifth of the levels. It gave no value for 1 more. The tests of the method as it's run here weren't blind: the calculation, and our rules for which values count, were refined after results on those cases had been seen, though nothing was fitted to them."}, "values": {"host_band_gap_eV": 6.52, "stable_charges": null, "transition_levels": [{"charges": "+2/0", "above_valence_band_eV": 2.62, "below_conduction_band_eV": 3.9}, {"charges": "0/-2", "above_valence_band_eV": null, "below_conduction_band_eV": null}]}}}, "agreement": "This defect has no settled list of stable charges in HSE06 or DD-RSH-CAM, so the functionals aren't compared on those, or on whether it has donor or acceptor levels. The one level that can be compared is (+2/0): r²SCAN, HSE06 and DD-RSH-CAM put it 31%, 34% and 40% of the way up their gaps, and differ by 9% of the gap. Levels that aren't settled in HSE06 and DD-RSH-CAM are left out of this comparison, and may differ more. These results aren't independent: the hybrids start from r²SCAN's structures and spins, or from each other's, and try no other charge, and r²SCAN takes HSE06's band edges.", "formation_energy_from_the_elements_in_mid_gap": {"about": "The guest comes from its element at 0 K, and any atom that it replaces returns to its own, so no compound limits their chemical potentials. The Fermi level is in the middle of HSE06's gap, and each method has its own lowest charge there. The elements have r²SCAN's structures and magnetic orders in each method, but for weak moments and moves worth under 0.05 eV, and any change that r²SCAN found in a larger supercell is added in each. Unless it's noted otherwise, the r²SCAN and rev-vdW-DF2 values are VASP's, shifted by our DFT code's difference from it on single points in r²SCAN. The HSE06 value comes from the same code and supercells as its levels, with no dispersion forces. The rev-vdW-DF2 value comes from single points in VASP on r²SCAN's structures and spins, at each charge within 0.5 eV of the lowest in r²SCAN. HSE06's and rev-vdW-DF2's formation energies haven't been checked against measurements.", "r²SCAN": {"program": "VASP, shifted towards our DFT code", "charge": 0, "energy_eV": 6.18}, "HSE06": {"program": "our DFT code", "charge": 0, "energy_eV": 6.5, "by_charge_with_fermi_level_at_valence_band_top_eV": {"+2": 2.88, "0": 6.5}}, "rev-vdW-DF2": {"program": "VASP, shifted towards our DFT code", "charge": 0, "energy_eV": 5.77}, "agreement": {"on_the_sign": "they agree", "spread_eV": 0.73, "spread_as_percent_of_the_mean_size": 12}}, "explaining_quantities": {"about": "These are for the first supercell, and the charges that came out stable, except those whose energy is only an estimate. Each functional relaxes from the last one's structure, and stops once it's predicted to gain under 8 meV more (16 in r²SCAN, after its first step), so distances may be a few hundredths of an Å off its own minimum, or still the last one's. One k-point can split bonds that should be equal, by as much as 6% for a soft centre in a narrow gap, and so a splitting of that size doesn't show a real distortion. A guest's move off its site may be false too. Orbitals are Kohn–Sham ones at the supercell's one k-point, which misses the band edges, and count from that functional's own valence-band top with no correction for the cell's charge, so they aren't transition levels. The nearest atoms needn't all be bonded.", "host_band_edges_on_r²SCAN's_structure_with_the_mean_potentials_aligned": {"r²SCAN": {"valence_band_top_eV": 0.0, "conduction_band_bottom_eV": 4.17}, "HSE06": {"valence_band_top_eV": -0.7, "conduction_band_bottom_eV": 4.59}}, "host_static_permittivity_in_r²SCAN_principal_values": [27.3, 30.3, 32.2], "r²SCAN": {"moments_and_shares": "within VASP's atomic spheres", "by_charge": {"+2": {"no_atom_moved_in_this_functional": true, "nearest_atoms_Å": {"Hf": [2.52], "Zr": [2.64, 2.64], "O": [2.66, 2.66, 2.72, 2.72, 2.75, 2.84, 2.86, 3.07, 3.14]}, "largest_move_of_a_host_atom_Å": 2.11, "the_cell's_moment_μB": 0, "highest_filled_orbital": {"eV": -0.2, "percent_on_the_guest": 0}, "lowest_empty_orbital": {"eV": 4.08, "percent_on_the_guest": 0}}, "0": {"no_atom_moved_in_this_functional": true, "nearest_atoms_Å": {"O": [2.43, 2.53, 2.53, 2.57, 2.59, 2.61], "Hf": [2.55, 2.91], "Zr": [2.67, 2.73]}, "largest_move_of_a_host_atom_Å": 1.29, "the_cell's_moment_μB": 0, "highest_filled_orbital": {"eV": -0.13, "percent_on_the_guest": 1}, "lowest_empty_orbital": {"eV": 4.19, "percent_on_the_guest": 0}}, "-2": {"is_settled": false, "nearest_atoms_Å": {"O": [2.43, 2.44, 2.47, 2.47, 2.8, 2.81, 3.01, 3.02], "Zr": [2.62, 2.62], "Hf": [2.71, 2.72]}, "largest_move_of_a_host_atom_Å": 0.61, "the_cell's_moment_μB": 2, "moment_on_the_guest_μB": 0.0, "highest_filled_orbital": {"eV": 3.6, "percent_on_the_guest": 1}, "lowest_empty_orbital": {"eV": 4.27, "percent_on_the_guest": 0}}}}, "HSE06": {"moments_and_shares": "Hirshfeld's and Voronoi's, in our DFT code", "by_charge": {"+2": {"is_settled": false, "nearest_atoms_Å": {"Hf": [2.52], "Zr": [2.62, 2.64], "O": [2.66, 2.67, 2.72, 2.73, 2.75, 2.84, 2.85, 3.09, 3.14]}, "largest_move_of_a_host_atom_Å": 2.11, "the_cell's_moment_μB": 0, "highest_filled_orbital": {"eV": -0.21, "percent_on_the_guest": 0}, "lowest_empty_orbital": {"eV": 5.29, "percent_on_the_guest": 1}}, "0": {"is_settled": false, "nearest_atoms_Å": {"O": [2.42, 2.52, 2.54, 2.56, 2.58, 2.6], "Hf": [2.56, 2.91], "Zr": [2.68, 2.75]}, "largest_move_of_a_host_atom_Å": 1.26, "the_cell's_moment_μB": 0, "highest_filled_orbital": {"eV": -0.13, "percent_on_the_guest": 1}, "lowest_empty_orbital": {"eV": 5.39, "percent_on_the_guest": 1}}, "-2": {"is_settled": false, "nearest_atoms_Å": {"O": [2.41, 2.42, 2.45, 2.45, 2.8, 2.81], "Zr": [2.62, 2.62], "Hf": [2.73, 2.73]}, "largest_move_of_a_host_atom_Å": 0.59, "the_cell's_moment_μB": 2, "moment_on_the_guest_μB": 0.08, "highest_filled_orbital": {"eV": 4.21, "percent_on_the_guest": 3}, "lowest_empty_orbital": {"eV": 5.47, "percent_on_the_guest": 5}}}}, "DD-RSH-CAM": {"moments_and_shares": "Hirshfeld's and Voronoi's, in our DFT code", "by_charge": {"+2": {"is_settled": false, "nearest_atoms_Å": {"Hf": [2.52], "Zr": [2.63, 2.64], "O": [2.65, 2.66, 2.71, 2.74, 2.74, 2.82, 2.85, 3.12]}, "largest_move_of_a_host_atom_Å": 2.1, "the_cell's_moment_μB": 0, "highest_filled_orbital": {"eV": -0.21, "percent_on_the_guest": 0}, "lowest_empty_orbital": {"eV": 6.43, "percent_on_the_guest": 1}}, "0": {"is_settled": false, "nearest_atoms_Å": {"O": [2.42, 2.52, 2.54, 2.57, 2.58, 2.61], "Hf": [2.56, 2.91], "Zr": [2.68, 2.74]}, "largest_move_of_a_host_atom_Å": 1.27, "the_cell's_moment_μB": 0, "highest_filled_orbital": {"eV": -0.16, "percent_on_the_guest": 1}, "lowest_empty_orbital": {"eV": 6.54, "percent_on_the_guest": 2}}, "-2": {"is_settled": false, "nearest_atoms_Å": {"O": [2.4, 2.4, 2.43, 2.43, 2.82, 2.82], "Zr": [2.61, 2.61], "Hf": [2.71, 2.71]}, "largest_move_of_a_host_atom_Å": 0.56, "the_cell's_moment_μB": 2, "moment_on_the_guest_μB": 0.07, "highest_filled_orbital": {"eV": 4.53, "percent_on_the_guest": 3}, "lowest_empty_orbital": {"eV": 6.64, "percent_on_the_guest": 6}}}}}, "structure": {"host": {"relaxed_in": "r²SCAN", "relaxed_by": "our DFT code", "cell": {"a": 6.855, "b": 6.871, "c": 3.238}, "sites": [["Hf", "2a", 0, 0, 0], ["Zr", "2c", 0.5, 0, 0.5], ["O", "4g", 0.3043, 0, 0], ["O", "4j", 0, 0.1935, 0.5]], "starting_structure": "a calculated one from the Materials Project"}, "defect_in_r²SCAN": {"supercell_vectors_Å": [[6.855, -6.871, 0.0], [-6.855, -6.871, 0.0], [0.0, 0.0, -9.715]], "the_16_nearest_atoms_from_the_guest_by_charge_Å": {"+2": [["Hf", -2.4, 0.74, 0.1], ["Zr", 1.87, 0.65, -1.74], ["Zr", 1.78, 0.54, 1.88], ["O", 1.6, -1.47, -1.53], ["O", -2.12, -0.65, -1.49], ["O", 0.75, 2.34, 1.17], ["O", -2.07, -0.65, 1.64], ["O", 1.57, -1.49, 1.69], ["O", -0.63, -2.77, 0.08], ["O", 2.78, 0.66, 0.1], ["O", 0.18, 0.61, -3.01], ["O", -1.95, 1.97, -1.48], ["Hf", 1.47, -2.9, 0.08], ["O", 0.15, 0.58, 3.2], ["O", -2.0, 1.96, 1.68], ["O", 1.51, 2.69, -1.54]], "0": [["O", 0.79, 2.3, -0.08], ["O", -0.57, -2.46, -0.07], ["O", 1.75, -1.0, 1.54], ["Hf", -2.21, 1.28, -0.09], ["O", -2.07, -0.17, 1.5], ["O", 1.7, -0.99, -1.69], ["O", -2.01, -0.16, -1.65], ["Zr", 1.74, 1.28, 1.57], ["Zr", 1.7, 1.27, -1.72], ["Hf", 1.59, -2.43, -0.08], ["O", 2.97, 0.96, -0.08], ["O", 0.23, 1.14, 3.04], ["O", 0.22, 1.14, -3.21], ["Zr", -1.99, -2.33, 1.54], ["O", -1.86, 2.46, 1.53], ["Zr", -1.94, -2.32, -1.7]], "-2, not settled": [["O", 2.16, -0.51, 1.0], ["O", -2.16, 0.51, 1.0], ["O", 0.33, 2.32, -0.77], ["O", -0.34, -2.32, -0.77], ["Zr", -1.79, -1.7, 0.89], ["Zr", 1.78, 1.71, 0.89], ["Hf", 1.75, -1.95, -0.69], ["Hf", -1.76, 1.96, -0.69], ["O", 1.68, -0.45, -2.19], ["O", -1.7, 0.45, -2.19], ["O", 0.32, 1.61, 2.53], ["O", -0.33, -1.61, 2.53], ["Zr", 1.69, 1.72, -2.23], ["Zr", -1.7, -1.71, -2.23], ["Hf", 1.75, -1.71, 2.57], ["Hf", -1.76, 1.72, 2.57]]}}}, "notes": {"on all the methods": ["Where this defect is positive or negative, the Ar atom itself probably stays neutral, and the carriers lie mostly on the host's atoms, so those levels aren't Ar's own. It wasn't tested whether the same distortion would hold them without the Ar, and no barrier to it was calculated.", "Charges from +2 to −2 were calculated, in a supercell of 72 atoms whose images lie 9.7 Å apart. There, at one mean-value k-point, away from Γ, VASP relaxed 128 defect structures with PBEsol, and then, with r²SCAN, the best at each charge that the defect held. A relaxation stops, often at its first step in the second functional, once it is predicted to gain under 4 meV more in the first or 8 meV in the second (16 after its first step), and that gain is counted. One that runs out of steps may have up to 50 meV left. The size correction (after Kumagai and Oba) uses a static permittivity of 27 to 32 by axis. Of the structures in PBEsol, 96 began from random places, at charges of +2, 0, −1 and −2, and nine of these came to no usable end. An earlier best structure at each such charge was also relaxed further in PBEsol, towards a tolerance of 0.2 meV. Where PBEsol left other forms near the best there, the lowest few were relaxed in r²SCAN too. Last, three in PBEsol began from the best structure of a nearby charge. That stage found no clearly lower state that is counted. Since the first supercell's size can decide between close structures, one more of them, at a charge of +2, was relaxed in r²SCAN in a larger one too. No clearly lower state came of that.", "Only its likeliest places and some random ones were calculated, so a lower one may have been missed.", "A guest that takes a host atom's site, and leaves that atom between the others, can count as this defect too, but the search often misses such forms. The values aren't compared with those of the two as separate defects, which may cost less.", "At a charge of +2 it has in effect taken one O's site in the first supercell, so the atom without a site is the host's.", "Only the nearest neighbours are listed, so longer bonds may be left out.", "Every value leaves out spin–orbit coupling, which in r²SCAN hardly changes the host's gap.", "The host was relaxed with its symmetry kept. On a coarser k-mesh that both codes took, VASP's gap with the supercell's PAW files differs from our DFT code's in HSE06 by −0.014 eV (−0.3%), and in DD-RSH-CAM by −0.007 eV (−0.1%).", "DD-RSH-CAM's share of exact exchange comes from the electronic permittivity in r²SCAN, and wasn't made self-consistent. Fitted to the screening in the random-phase approximation on r²SCAN's bands, its inverse range is 1.44 Å⁻¹.", "The search can still miss a lower structure. In 91 settled defects of a random sample, twelve further random starting structures at each charge that they held lowered the least energy at some Fermi level by over 0.1 eV in 11, in r²SCAN's first supercell. The median of those falls was 0.4 eV (17% of the gap), and the largest 1.9 eV. Counting unstable charges too, 27 of 424 states fell by over 0.1 eV. This record's search had one more round than was tested there, and how often that still misses a structure wasn't measured.", "To scale any error here, 0.1 eV is 1.9% of this crystal's gap in HSE06. The tests and other runs of ours that the methods' notes cite mostly used earlier builds of the programs."], "on r²SCAN": ["Aligned by the mean electrostatic potential, HSE06's valence-band top lies 0.70 eV below r²SCAN's, and its conduction-band bottom 0.42 eV above r²SCAN's, whose gap is 4.17 eV with the supercell's settings. Unless it is said below, a deep level stays put while those edges move, so its depth changes by that edge's shift.", "With r²SCAN, VASP also relaxed the states that are stable or nearly so in a larger supercell, of 144 atoms whose images lie 13.7 Å apart, and corrected them likewise. That changed their energies by +0.02 eV at +2, 0.00 eV at +1, 0.00 eV at 0, +0.01 eV at −1 and +0.01 eV at −2. The results include those changes, while the structures and the relaxation that follows a capture are the first cell's. Any other charge takes the change of the nearest one that was repeated. Counting from the valence-band top, the first cell alone gave (+2/0) at 1.67 eV; (0/−2) at 4.89 eV. Not all of that is settled.", "The level (+2/0) takes more than one electron at once (negative U), and there the charge +1 lies 0.52 eV higher.", "At a charge of 0, it has 6 O at 2.43 to 2.61 Å, 2 Hf at 2.55 to 2.91 Å and 2 Zr at 2.67 to 2.73 Å, and one O atom has moved 1.3 Å away from it. At a charge of +2, it has 1 Hf at 2.52 Å, 2 Zr at 2.64 Å and 7 O at 2.66 to 2.86 Å, and one O atom has moved 2.1 Å away from it, and two O have formed a bond of 1.51 Å. At a charge of −2, with two unpaired electrons and 81% of the atoms' spin on four Zr, it has 6 O at 2.43 to 2.81 Å, 2 Zr at 2.62 Å and 2 Hf at 2.72 Å.", "The following capture's numbers are only for information, and aren't settled, since the energy of one of its two charges isn't. At a charge of −2 the defect can capture a hole from the valence-band top, which frees 4.87 eV. The atoms then move, by 2.7 amu^½ Å in mass-weighted distance, and give 0.83 eV to phonons, so the emission peaks at 4.04 eV. Of that relaxation, 0.30 eV is the correction for the cell's size, mostly for the ions' polarisation beyond it. The motion and its forces are only those within the cell. By the forces that set off that motion, the phonons' mean energy is 57 meV, and so the Huang–Rhys factor is 15. That makes the band 0.51 eV wide at half its height in the cold, and 0.57 eV at 300 K. The two states' parabolas cross 5.0 eV up, which is the classical barrier to capture without light. Any error in HSE06's gap passes into these energies. This capture is at the level (−1/−2), 4.87 eV above the valence-band top and 0.43 eV below the conduction-band bottom. That isn't among the levels above, since the state at a charge of −1 misses being stable by 0.03 eV where it comes nearest. In that state, with one unpaired electron and 68% of the atoms' spin on two Zr, it has 6 O at 2.41 to 2.89 Å, 2 Zr at 2.57 to 2.78 Å and 2 Hf at 2.67 to 2.73 Å.", "At a charge of −2, but for the move of the conduction-band bottom to HSE06's, electrons are bound hardly more deeply than in the perfect crystal, if at all, and may lie on the host. So that charge isn't counted. Whether a charge more negative than 0 is stable isn't known, since that turns on an energy that this method can't give.", "These numbers aren't settled, and are only for information. With the Fermi level at the valence-band top, the formation energy came out at 11.10 eV at a charge of −1 and 15.97 eV at −2. Counted from the valence-band top, the runs put the level (0/−2) at 4.89 eV.", "HSE06 often makes so wide a gap too narrow, by a few tenths of an eV or, in the widest, by over 2 eV, so levels may lie further from one edge or both than is given, and one just inside the true gap may be missed. The edges' error also passes into the formation energies of charged states, and of those with a shallow or localised carrier.", "At a charge of +2, some of the holes are in a bond between the host's own O atoms. In r²SCAN the lowest such bond that we found in the perfect crystal, calculated likewise, has its own level (+2/0) 0.01 eV above the valence-band top. To move two of the defect's holes into one far away would cost 3.29 eV at +2.", "The chemical potentials rest on energies at 0 K in r²SCAN, by our DFT code, of the elements, the host and any competing phases, each relaxed within its symmetry and searched for lower magnetic states in small cells. Those phases were picked from lists of known and predicted crystals by earlier calculations and learned potentials' estimates, so one may have been missed. Unmeasured cells that seem to be only the host with a little of the guest weren't counted.", "Between the charges +2 and 0 this Ar's Bader charge changes by only 0.02 e, so the carriers that make that difference probably lie mostly on the host's atoms.", "Between the charges 0 and −2 this Ar's Bader charge changes by only 0.09 e, so the carriers that make that difference probably lie mostly on the host's atoms."], "on HSE06": ["Our DFT code then relaxed the perfect cell and six of the defect's structures in HSE06, on the same lattice. The perfect cell's atoms moved by up to 0.01 Å, which gained 0.09 eV, and the defect's structures were given the same moves beforehand. The valence-band top and the gap of 5.36 eV are HSE06's by our DFT code for the crystal's own cell, whose atoms were relaxed likewise, but on a k-mesh and with its symmetry kept. That widened the gap by 0.06 eV.", "The study in r²SCAN has these doubts. At a charge of −2, but for the move of the conduction-band bottom to HSE06's, electrons are bound hardly more deeply than in the perfect crystal, if at all, and may lie on the host. So that charge isn't counted. Whether a charge more negative than 0 is stable isn't known, since that turns on an energy that this method can't give. The hybrid started only from its structures, so a level beside a charge of −2 isn't settled here either.", "At each structure's end our DFT code searched for a lower electronic state, with the net spin free. The atoms were held in that search, so it can miss a state that is lower only once they have moved. For the states that count it found none more than 0.03 eV lower.", "With r²SCAN, VASP also relaxed the states that are stable or nearly so in a larger supercell, of 144 atoms whose images lie 13.7 Å apart, and corrected them likewise. That changed their energies by +0.02 eV at +2, 0.00 eV at +1, 0.00 eV at 0, +0.01 eV at −1 and +0.01 eV at −2. HSE06 wasn't run in that cell, and its energies at those charges are given the same changes. Any other charge takes the change of the nearest one that was repeated.", "As the Fermi level rises through the gap, the defect's charge seems to go from +2 to 0, then −2. (+2/0) lies 1.81 eV above the valence-band top and 3.55 eV below the conduction-band bottom. It takes more than one electron at once (negative U), and there the charge +1 lies 0.67 eV higher. (0/−2) isn't settled, and came out 5.08 eV above the valence-band top and 0.28 eV below the conduction-band bottom. It takes more than one electron at once, but there the charge −1 lies 0.02 eV higher, so near that a negative U isn't shown.", "Counting from the valence-band top, the study from r²SCAN's energies, in HSE06's gap of 5.30 eV on r²SCAN's structure, has (+2/0) at 1.66 eV; (0/−2) at 4.89 eV. Not all of that study's levels are settled.", "At a charge of 0, it has 6 O at 2.42 to 2.60 Å, 2 Hf at 2.56 to 2.91 Å and 2 Zr at 2.68 to 2.75 Å, and one O atom has moved 1.3 Å away from it. At a charge of +2, it has 1 Hf at 2.52 Å, 2 Zr at 2.63 Å and 7 O at 2.66 to 2.85 Å, and one O atom has moved 2.1 Å away from it, and two O have formed a bond of 1.47 Å. At a charge of −2, with two unpaired electrons and 69% of the atoms' spin on four Zr, it has 6 O at 2.41 to 2.81 Å, 2 Zr at 2.62 Å and 2 Hf at 2.73 Å.", "The defect's own relaxation in HSE06 gained 0.04 eV at +2, 0.01 eV at +1, 0.01 eV at 0, 0.03 eV at −1 and 0.02 eV at −2.", "The following capture's numbers are only for information, and aren't settled, since one of its two states isn't counted as stable. At a charge of −2 the defect can capture a hole from the valence-band top, which frees 5.06 eV. The atoms then move, by 2.8 amu^½ Å in mass-weighted distance, and give 0.91 eV to phonons, so the emission peaks at 4.16 eV. Of that relaxation, 0.32 eV is the correction for the cell's size, mostly for the ions' polarisation beyond it. The motion and its forces are only those within the cell. By the forces that set off that motion, the phonons' mean energy is 52 meV, and so the Huang–Rhys factor is 17. That makes the band 0.51 eV wide at half its height in the cold, and 0.59 eV at 300 K. The two states' parabolas cross 4.8 eV up, which is the classical barrier to capture without light. Any error in HSE06's gap passes into these energies. This capture is at the level (−1/−2), 5.06 eV above the valence-band top and 0.29 eV below the conduction-band bottom. That isn't among the levels above, since the state at a charge of −1 misses being stable by 0.02 eV where it comes nearest. In that state, with one unpaired electron and 66% of the atoms' spin on two Zr, it has 6 O at 2.39 to 2.89 Å, 2 Zr at 2.55 to 2.79 Å and 2 Hf at 2.68 to 2.74 Å.", "That near the conduction-band bottom, and at so high a charge, (0/−2) may not lie in the gap at all, given the error of the correction for the cell's size.", "HSE06 often makes so wide a gap too narrow, by a few tenths of an eV or, in the widest, by over 2 eV, so levels may lie further from one edge or both than is given, and one just inside the true gap may be missed.", "At a charge of +2, some of the holes are in a bond between the host's own O atoms. In HSE06 the lowest such bond that we found in the perfect crystal, calculated likewise, has its own level (+2/0) 0.17 eV above the valence-band top. To move two of the defect's holes into one far away would cost 3.27 eV at +2."], "on DD-RSH-CAM": ["Our DFT code then relaxed the perfect cell and six of the defect's structures in DD-RSH-CAM, on the same lattice. The perfect cell's atoms moved by up to 0.02 Å, which gained 0.13 eV, and the defect's structures were given the same moves beforehand. The valence-band top and the gap of 6.52 eV are DD-RSH-CAM's by our DFT code for the crystal's own cell, whose atoms were relaxed likewise, but on a k-mesh and with its symmetry kept. That widened the gap by 0.09 eV. DD-RSH-CAM's share of exact exchange falls from 100% at short range to 22% at long range, which is the inverse of the crystal's electronic permittivity, and is half way between at 0.3 Å. Where a band edge is made of d levels whose shell isn't full, DD-RSH-CAM's gap can be far too wide: by 1 to 3 eV in the monoxides from MnO to NiO (Liu et al., 2020, J. Phys.: Condens. Matter 32, 015502). In our tests it is 0.7 eV too wide in TiO₂, whose shell is empty, and in LiCoO₂, whose cobalt has no moment, it is 6.5 eV where HSE06 gives 4.2.", "The study in r²SCAN has these doubts. At a charge of −2, but for the move of the conduction-band bottom to HSE06's, electrons are bound hardly more deeply than in the perfect crystal, if at all, and may lie on the host. So that charge isn't counted. Whether a charge more negative than 0 is stable isn't known, since that turns on an energy that this method can't give. The hybrid started only from its structures, so a level beside a charge of −2 isn't settled here either.", "At each structure's end our DFT code searched for a lower electronic state, with the net spin free. The atoms were held in that search, so it can miss a state that is lower only once they have moved. For the states that count it found none more than 0.03 eV lower.", "With r²SCAN, VASP also relaxed the states that are stable or nearly so in a larger supercell, of 144 atoms whose images lie 13.7 Å apart, and corrected them likewise. That changed their energies by +0.02 eV at +2, 0.00 eV at +1, 0.00 eV at 0, +0.01 eV at −1 and +0.01 eV at −2. DD-RSH-CAM wasn't run in that cell, and its energies at those charges are given the same changes. Any other charge takes the change of the nearest one that was repeated.", "As the Fermi level rises through the gap, the defect's charge seems to go from +2 to 0, then −2. (+2/0) lies 2.62 eV above the valence-band top and 3.90 eV below the conduction-band bottom. It takes more than one electron at once (negative U), and there the charge +1 lies 0.61 eV higher. (0/−2) isn't settled, and came out 5.90 eV above the valence-band top and 0.62 eV below the conduction-band bottom. It takes more than one electron at once, but there the charge −1 lies 0.04 eV higher, so near that a negative U isn't shown.", "Counting from the valence-band top, the study from r²SCAN's energies, in HSE06's gap of 5.3 eV, has (+2/0) at 1.66 eV; (0/−2) at 4.89 eV. That puts (+2/0) 3.64 eV and (0/−2) 0.40 eV below HSE06's conduction-band bottom. Not all of that study's levels are settled.", "At a charge of 0, it has 6 O at 2.42 to 2.61 Å, 2 Hf at 2.56 to 2.91 Å and 2 Zr at 2.68 to 2.74 Å, and one O atom has moved 1.3 Å away from it. At a charge of +2, it has 1 Hf at 2.52 Å, 2 Zr at 2.64 Å and 7 O at 2.65 to 2.85 Å, and one O atom has moved 2.1 Å away from it, and two O have formed a bond of 1.44 Å. At a charge of −2, with two unpaired electrons and 55% of the atoms' spin on two Zr, it has 6 O at 2.40 to 2.82 Å, 2 Zr at 2.61 Å and 2 Hf at 2.71 Å.", "The defect's own relaxation in DD-RSH-CAM gained 0.10 eV at +2, 0.05 eV at +1, 0.04 eV at 0, 0.10 eV at −1 and 0.10 eV at −2.", "The following capture's numbers are only for information, and aren't settled, since one of its two states isn't counted as stable. At a charge of −2 the defect can capture a hole from the valence-band top, which frees 5.86 eV. The atoms then move, by 2.7 amu^½ Å in mass-weighted distance, and give 1.07 eV to phonons, so the emission peaks at 4.79 eV. Of that relaxation, 0.33 eV is the correction for the cell's size, mostly for the ions' polarisation beyond it. The motion and its forces are only those within the cell. By the forces that set off that motion, the phonons' mean energy is 54 meV, and so the Huang–Rhys factor is 20. That makes the band 0.57 eV wide at half its height in the cold, and 0.64 eV at 300 K. The two states' parabolas cross 5.4 eV up, which is the classical barrier to capture without light. Any error in DD-RSH-CAM's gap passes into these energies. This capture is at the level (−1/−2), 5.86 eV above the valence-band top and 0.66 eV below the conduction-band bottom. That isn't among the levels above, since the state at a charge of −1 misses being stable by 0.04 eV where it comes nearest. In that state, with one unpaired electron and 54% of the atoms' spin on one Zr, it has 5 O at 2.38 to 2.84 Å, 2 Zr at 2.55 to 2.79 Å and 2 Hf at 2.68 to 2.73 Å.", "At a charge of +2, some of the holes are in a bond between the host's own O atoms. In DD-RSH-CAM the lowest such bond that we found in the perfect crystal, calculated likewise, has its own level (+2/0) 0.93 eV above the valence-band top. To move two of the defect's holes into one far away would cost 3.37 eV at +2."]}, "run_times": ["HSE06 single point, with a search for lower states, in our DFT code, 2 runs (72 to 73 atoms): 493 to 1,609 s each on 8 vCPUs (AMD EPYC, Intel Xeon).", "HSE06 relaxation, with a search for lower states, in our DFT code, 7 runs (72 to 73 atoms): 308 to 2,193 s each on 8 vCPUs (AMD EPYC, Intel Xeon).", "HSE06 band edges of the host in our DFT code (6 atoms): 9 s on 16 vCPUs (AMD EPYC).", "HSE06 relaxation of the host's own cell in our DFT code (6 atoms): 38 s on 8 vCPUs (Intel Xeon).", "HSE06 band edges of the host in our DFT code (6 atoms): 15 s on 8 vCPUs (AMD EPYC).", "DD-RSH-CAM single point, with a search for lower states, in our DFT code, 2 runs (72 to 73 atoms): 762 to 4,690 s each on 8 vCPUs (AMD EPYC, Intel Xeon).", "DD-RSH-CAM relaxation, with a search for lower states, in our DFT code, 7 runs (72 to 73 atoms): 475 to 4,048 s each on 8 vCPUs (AMD EPYC, Intel Xeon).", "DD-RSH-CAM band edges of the host in our DFT code (6 atoms): 15 s on 16 vCPUs (AMD EPYC).", "DD-RSH-CAM relaxation of the host's own cell in our DFT code (6 atoms): 37 s on 8 vCPUs (AMD EPYC).", "DD-RSH-CAM band edges of the host in our DFT code (6 atoms): 45 s on 8 vCPUs (Intel Xeon).", "HSE06 single point of a reference in our DFT code (1 atoms): 6 s on 8 vCPUs (AMD EPYC).", "r²SCAN single point, with a search for lower states, in our DFT code, 4 runs (72 to 73 atoms): 51 to 255 s each on 8 vCPUs (AMD EPYC, Intel Xeon).", "r²SCAN single point of a reference in our DFT code (1 atoms): 6 s on 8 vCPUs (Intel Xeon)."]}